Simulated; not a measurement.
{"formula": "Ce3Al", "space_group": "P6_3/mmc", "property": "sound speeds, the Debye temperature, and rough estimates of the thermal conductivity", "method": {"name": "Christoffel's equation for sound, starting from the crystal as relaxed in optB88-vdW", "program": "VASP 6.6.1", "run_in": "optB88-vdW", "by_quantity": ["Debye temperature, longitudinal speed of sound, transverse speed of sound: optB88-vdW, from the elastic constants"], "in_general": "The elastic constants, from strained cells in the ground state's own method, give the speeds and the Debye temperature. Cahill's model gives the conductivity of a glass, and Slack's formula a rough one for the crystal, with no scattering calculated and the anharmonicity guessed from Poisson's ratio. In our test on 51 measured crystals, with r²SCAN's elastic constants, Slack's was typically off by a factor of 2.6, either way. The ground state's own program gives the stresses. Our own scripts fit the elastic constants to them, and apply the published formulas."}, "caution": "Some of these results are doubtful; see the notes after them.", "values": {"longitudinal_sound_speed_of_a_polycrystal_in_km/s": 3.02, "shear_sound_speed_of_a_polycrystal_in_km/s": 1.46, "Debye_mean_of_the_sound_speeds_in_km/s": 1.54, "highest_sound_speed_in_any_direction_in_km/s": 3.61, "lowest_sound_speed_in_any_direction_in_km/s": 0.9, "acoustic_impedance_of_a_polycrystal_in_MRayl": 21.6, "Debye_temperature_from_the_elastic_constants_in_K": 155, "least_lattice_thermal_conductivity_at_300_K_by_Cahill's_model_in_W/(m_K)": 0.37, "lattice_thermal_conductivity_at_300_K_by_Slack's_formula_in_W/(m_K)": null}, "structure": {"cell": {"a": 6.744, "c": 5.256}, "sites": [["Ce", "6h", 0.8195, 0.639, 0.25], ["Al", "2c", "1/3", "2/3", 0.25]], "relaxed_in": "optB88-vdW", "starting_structure": "a measured one from the Crystallography Open Database"}, "notes_on_the_results": {"notes": ["Sound, from the elastic constants by VASP's optB88-vdW: in a polycrystal 3.02 km/s lengthwise and 1.46 in shear, from a bulk modulus of 45.0 GPa, a shear modulus of 15.2 GPa and a density of 7.18 g/cm³. Its acoustic impedance is 21.6 MRayl.", "The three waves' speeds in km/s are 3.61, 2.01 and 0.90 along a; 2.97, 0.90 and 0.90 along c. Over all directions they range from 0.90 to 3.61.", "Debye temperature: 155 K, from a mean speed of 1.54 km/s, which is over the single crystal's directions and weights the slowest waves most.", "Cahill's model gives 0.37 W/(m K) at 300 K for the conductivity that its lattice would have as a glass, which is roughly the least that it could have.", "In optB88-vdW it is a metal, whose electrons carry and scatter heat, so Slack's estimate is left out.", "A strain moves atoms by up to 0.10 Å, so a constant may depend on the strain's size."]}, "run_times": {"this_calculation": ["The learned potential PET-OMat, finite-difference Hessian to precondition DFT's relaxation, 5 runs (8 atoms): 11 to 13 s each on 4 vCPUs (AMD EPYC), summing to 59 s.", "VASP, optB88-vdW relaxation in a fixed cell for the elastic constants, 5 runs (8 atoms, 1,300 k-points, spin-polarised): from 12 min (2 steps) to 5.7 h (7 steps) on 16 vCPUs, summing to 11 h.", "VASP, optB88-vdW single point for the elastic constants (8 atoms, 1,300 k-points, spin-polarised): 9.6 min on 16 vCPUs (AMD EPYC).", "Together these used 175 vCPU-hours."]}}